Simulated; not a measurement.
{"formula": "Mn2VAl", "space_group": "P4/mmm", "property": "magnetocrystalline anisotropy and orbital moments", "method": {"name": "r²SCAN with spin–orbit coupling, in the projected form, by second variation, summed by tetrahedra, without the spins' canting", "program": "dft", "known_error": "On 20 ferromagnetic metals in our tests, given their measured structures and orders, it had the measured easy direction for 16 and the anisotropy constant within a factor of two for 10, but another order can reverse its sign. r²SCAN has no unique form for spins that can tilt. On 60 random magnets with small cells, in the DFT code but with smearing, older PAW data and coarser k-meshes, the spin–orbit part in its multicollinear form, which we trust less, differed from the projected form's by a median of 21%, and had the other sign for 6."}, "notes": ["In the calculated order, spins are opposed in all of the Mn–V pairs at 2.62 Å and in none of the Mn–Mn pairs at 3.01 Å. The real crystal's pattern can be another.", "The anisotropy is for 0 K, and includes the dipolar energy. We haven't tested the orbital moments against measurements.", "The remaining notes are on the crystal's structure and ground state.", "r²SCAN can give a metal moments that are too large, or that the real one lacks, and can choose the wrong order.", "r²SCAN's large moments on Mn made several metals' volumes over 5% too large in our tests."], "values": {"anisotropy_constant_MJ_per_m3": -0.031, "anisotropy_energy_meV_per_magnetic_atom": -0.0036, "easy_plane_at_right_angles_to": "c", "direction_is_clear_of_the_k_point_error": true, "field_that_turns_it_out_of_the_plane_T": 0.094, "spin_magnetisation_T": 0.84, "orbital_moments_μB": {"spins along c": {"Mn": 0.01, "V": -0.022}, "spins along a": {"Mn": 0.011, "V": -0.022}}}, "measured": ["Measured on Mn2VAl (Fm-3m): saturation moment per atom 0.475 μB (4.2 K, magnetisation).", "Measured on Mn2VAl (L2_1, Fm-3m): saturation moment per atom 0.455 μB."], "structure": {"cell": {"a": 4.256, "c": 3.073}, "sites": [["Mn", "2e", 0, 0.5, 0.5], ["V", "1a", 0, 0, 0], ["Al", "1c", 0.5, 0.5, 0]], "relaxed_in": "r²SCAN", "starting_structure": "a calculated one from the Open Quantum Materials Database"}, "ground_state": {"method": "r²SCAN", "program": "dft", "energy_above_hull_meV_per_atom": 22, "magnetic_order": "ferrimagnetic"}, "notes_on_the_results": {"notes": ["Spin–orbit coupling is added to the collinear state by second variation. In r²SCAN the spin moments within atomic spheres are Mn 3.29, V −2.11, Al −0.08 μB. The magnetic atoms are taken to be those of Mn and V.", "The spins lie in the plane at right angles to c. Along c they cost 0.0036 meV per magnetic atom more, so K = −0.0312 MJ/m³, to within about 0.0057 from the k-points and how they are summed.", "In meV per magnetic atom, the energy along a less that along c is made of −0.0078 from spin–orbit coupling in second variation with smearing, −0.0005 from removing the smearing and +0.0047 from the dipolar fields between the atoms (without a sample's shape). Half the change in each element's spin–orbit energy is Mn −0.0183, V +0.0115, Al −0.0007. That splits what two elements cause together equally between them, and would add up to the first part if second order were exact.", "Orbital moments are means over a site's atoms, projected on orthogonalised (Löwdin) atomic orbitals, in second variation, and positive where parallel to the atom's spin.", "As a magnet it has no easy axis, and so no magnetic hardness.", "The dipolar part is summed over the spin density of the run without spin–orbit coupling. It leaves out each atom's field on itself, taking an atom to be all the points that lie nearest to it. With touching spheres as the atoms, it would be +0.0056 meV per magnetic atom, in place of +0.0047.", "In its projected form, r²SCAN sees the spin density only along the direction that is being tested, so a tilt of the spins away from that direction has no exchange field. Symmetry lets the spins cant when they lie along some of these directions. The projected form leaves out the energy of that canting, which can exceed the whole anisotropy, and reverse its sign.", "The finest k-mesh has 5,488 points. The directions' energies are summed on it by tetrahedra, which have no smearing but converge more slowly with the k-mesh. The density, the spin and orbital moments and the elements' shares have a Gaussian smearing of 0.1 eV. The PAW data and the cutoff, of 528 eV, are the defaults of the DFT code.", "The remaining notes are on the crystal's structure and ground state.", "The crystal lies 22 meV per atom above another structure of this formula, one from the Materials Project in space group Fm-3m."]}, "run_times": {"this_property": ["r²SCAN single point (4 atoms, 686 k-points, spin-polarised): 8 s on 4 vCPUs (Intel Xeon).", "NumPy and SciPy, dipolar sum over the spin density: 1 s on 4 vCPUs (Intel Xeon).", "r²SCAN single point with force-theorem magnetic anisotropy, continued from the converged state (4 atoms, 686 k-points, 5,488-point k-mesh for the non-self-consistent bands, spin-polarised): 57 s on 4 vCPUs (Intel Xeon).", "Together these used 4.4 vCPU-minutes."]}}